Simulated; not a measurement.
{"formula": "Sc2S3", "space_group": "C2/c", "property": "relaxed structure and formation energy", "method": {"name": "r²SCAN", "program": "dft", "known_error": "On compounds other than oxides and halides in our tests, it missed measured formation enthalpies by 0.06 eV per atom and volumes by 1.6% on average. Its competing phases and elements may have used any of our builds. Put on one zero, their energies agreed within 0.13 meV per atom in nine of ten, but about one magnetic run in fifty ended in another state."}, "notes": ["A learned potential took the relaxation's first steps, and DFT finished it. No distortion of lower symmetry was looked for, except any that an order of spins or orbitals brings, so the crystal may be unstable against one.", "The hull is built from a list of measured and predicted phases of these elements, in the same method. Most of those were relaxed by a learned potential and then loosely by DFT, which in a few left the potential's cell as it was.", "In our tests the cohesive energies of 22 transition metals missed by 0.4 eV per atom on average, and a compound carries its elements' errors in proportion.", "A label such as Sc1 counts that element's sites, in the structure's order.", "The formation energy is relative to hcp Sc (ferromagnetic in r²SCAN, unlike the real metal; the moments lower that metal by about 40 meV per Sc atom) and orthorhombic S₈.", "The gap in r²SCAN is typically 20 to 30% too narrow, by our tests."], "structure": {"cell": {"a": 6.487, "b": 10.964, "c": 6.362, "beta": 109.91}, "sites": [["Sc", "4e", 0, 0.2435, 0.25], ["Sc", "4e", 0, 0.588, 0.25], ["S", "4c", 0.25, 0.25, 0], ["S", "8f", 0.2307, 0.4117, 0.5001]], "relaxed_in": "r²SCAN", "before_relaxation": {"source": "a calculated one from the Alexandria database", "space_group": "C2/c", "cell": {"a": 6.503, "b": 10.991, "c": 6.364, "beta": 109.91}, "sites": [["Sc", "4e", 0, 0.2441, 0.25], ["Sc", "4e", 0, 0.5881, 0.25], ["S", "4c", 0.25, 0.25, 0], ["S", "8f", 0.2315, 0.4119, 0.5001]]}}, "values": {"formation_energy_eV_per_atom": -2.168, "energy_above_hull_meV_per_atom": 29, "cohesive_energy_eV_per_atom": 5.55, "band_gap_eV": 1.35, "gap_is_direct": false, "least_direct_gap_eV": 1.47, "density_g_per_cm3": 2.91, "volume_Å3_per_atom": 21.27, "magnetic_order": "none", "dimensions_of_bonding": 3, "is_polar": false, "nearest_neighbours_Å": {"Sc–S": 2.53}, "neighbours": {"Sc1": "6 S (2 at 2.56, 2 at 2.57 and 2 at 2.63 Å) [ScS₆ octahedron, angles 87 to 97°]", "Sc2": "6 S (2 at 2.53, 2 at 2.56 and 2 at 2.62 Å) [ScS₆ octahedron, angles 85 to 93°]", "S1": "4 Sc (2 at 2.56 and 2 at 2.63 Å)", "S2": "4 Sc at 2.53 to 2.62 Å"}, "shortest_distances_of_other_pairs_Å": {"Sc–Sc": 3.66}, "lowest_mixture_of_other_formulas": [{"formula": "Sc5S7", "space_group": "C2/m", "share_of_atoms": 0.96, "formation_energy_eV_per_atom": -2.158, "structure_is_by_analogy": true}, {"formula": "S", "share_of_atoms": 0.04}], "energy_above_that_mixture_meV_per_atom": -97}, "measured": ["Measured on Sc2S3 (Fddd): band gap 2.78 eV.", "Measured on Sc2S3 (Fddd): band gap 2.8 eV.", "Measured on Sc2S3 (Fddd): band gap 2.53 eV (powder, diffuse reflection spectroscopy).", "Measured on Sc2S3 (Fddd): cohesive energy 5.71 eV per atom (heats of formation).", "Measured on Sc2S3 (Fddd): density 2.897 g/cm³ (pycnometry).", "Measured on Sc2S3 (Sc2S3 type, orthorhombic, Fddd): density 2.89 g/cm³ (298 K).", "Measured on Sc2S3 (Fddd): formation enthalpy -1171.5 kJ/mol (298 K).", "Measured on Sc2S3 (Fddd): formation enthalpy -1171.5 kJ/mol, or -2.4284 eV/atom (298 K)."], "notes_on_the_results": {"notes": ["Through its 6 S, each Sc shares edges with 7 Sc, and corners with 4 Sc (Sc–S–Sc 173 to 180°).", "The crystal lies 29 meV per atom above another structure of this formula, one from the Materials Project in space group Fddd. That structure has a formation energy of −2.197 eV per atom and 21.4 Å³ per atom, and is listed with 20 atoms in its primitive cell. On its own mesh of k-points, that structure's gap is 1.4 eV in r²SCAN. The Materials Project or the COD lists a sample in that space group.", "No moments survive from a start with parallel spins.", "The band gap is indirect, from Γ to the zone-boundary point k = (0, 1, 0). The least direct gap lies at the zone-boundary point k = (0, 1, 0). Here k is in the reciprocal axes of the conventional cell."]}, "run_times": {"relaxation_and_ground_state": ["The learned potential PET-MAD, first guess at the structure, which DFT may not use (10 atoms): 13 s on 4 vCPUs (AMD EPYC).", "r²SCAN single point, 2 runs (10 atoms): 11 s (48 k-points, spin-polarised) and 13 s (192 k-points) on 4 vCPUs (AMD EPYC).", "r²SCAN relaxation (10 atoms, 48 k-points, 4 steps): 10 s on 4 vCPUs (AMD EPYC).", "r²SCAN single point with band energies (10 atoms, 48 k-points, bands at 118 k-points): 8 s on 16 vCPUs (AMD EPYC).", "r²SCAN single point with band energies (10 atoms, 48 k-points, bands at 30 k-points): 11 s on 4 vCPUs (AMD EPYC).", "Together these used 6.0 vCPU-minutes."]}}